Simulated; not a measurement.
{"formula": "GaSBr", "space_group": "Pmn2_1", "property": "spin–orbit splittings at the band edges", "method": {"name": "r²SCAN with spin–orbit coupling", "program": "dft", "known_error": "In our tests on 11 semiconductors with no atom heavier than tellurium, r²SCAN's split-off energies were typically 5% under the measured ones (in Carrier and Wei, arXiv:cond-mat/0403409), while its gaps are usually too narrow, and its spin splittings have had only one test against measurement (Sakano et al., arXiv:1205.3005)."}, "notes": ["The bands, and so the gap, were made self-consistent with spin–orbit coupling, with no atom moved.", "Coordinates of k are in the reciprocal axes of the conventional cell.", "The remaining notes are on the crystal's structure and ground state.", "The gap in r²SCAN+rVV10 is typically 20 to 30% too narrow, by our tests."], "values": {"r²SCAN_gap_without_the_coupling_eV": 2.63, "r²SCAN_gap_with_the_coupling_eV": 2.62, "valence_top_at": "zone-boundary point k = (0, 0.5, 0)", "conduction_bottom_at": "Γ", "valence_spin_splitting_meV": 0, "valence_spin_splitting_coefficient_α_eV_Å": 0.09, "conduction_spin_splitting_meV": 0, "conduction_spin_splitting_coefficient_α_eV_Å": 0.09}, "structure": {"cell": {"a": 3.69, "b": 7.8, "c": 5.276}, "sites": [["Ga", "2a", 0, 0.1217, 0], ["S", "2a", 0, 0.872, 0.2341], ["Br", "2a", 0, 0.366, 0.236]], "relaxed_in": "r²SCAN+rVV10", "starting_structure": "a calculated one from the Alexandria database"}, "ground_state": {"method": "r²SCAN+rVV10", "program": "dft", "energy_above_hull_meV_per_atom": 0, "magnetic_order": "none"}, "notes_on_the_results": {"notes": ["Without the coupling, neither edge is a threefold level that lies clear of the other bands, so no split-off energy is given.", "Spins at the valence edge: the band's two branches lie within 1 meV of each other. Near the zone-boundary point k = (0, 0.5, 0) they part by 2αk, with a linear coefficient α of 0.09 eV Å along [1 0 0] and next to nothing across it. The spins keep mostly to one axis, along [0 1 0]. Their component along it makes up 99% of their squared length, with each direction of k weighted by its splitting squared. Rashba's pattern makes up 40% of the spins' squared length, with the same weights.", "Spins at the conduction edge: the band's two branches lie within 1 meV of each other. Near Γ they part by 2αk, with a linear coefficient α of 0.09 eV Å along [0 1 0], 0.06 along [1 0 0], and next to nothing at right angles to both. The spins circle round the point at right angles to k, in Rashba's pattern. Their component along any one axis makes up at most 70% of their squared length, with each direction of k weighted by its splitting squared. Rashba's pattern makes up 96% of the spins' squared length, with the same weights."]}, "run_times": {"this_property": ["r²SCAN single point, 2 runs (6 atoms): 8 s (60 k-points) and 16 s (240 k-points) on 4 vCPUs (Intel Xeon).", "r²SCAN single point with band energies, 2 runs (6 atoms, 60 k-points): 8 s (bands at 8 k-points) and 13 s (bands at 90 k-points) on 4 vCPUs (Intel Xeon).", "r²SCAN+SOC single point with band energies (6 atoms, 60 k-points, with a search for the band edges over many further k-points): 26 s on 16 vCPUs (Intel Xeon).", "Together these used 9.9 vCPU-minutes."]}}